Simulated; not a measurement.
{"formula": "Cs2MoIO4F5", "space_group": "Cmc2_1", "property": "electric field gradients and quadrupole couplings", "method": {"name": "r²SCAN", "program": "dft", "known_error": "In our tests on 74 crystals, 83 quadrupole couplings of various elements lay typically 10% from the measured ones, and within 25% four times in five, though small ones can be far off."}, "notes": ["The gradients are for atoms at rest. Vzz is the tensor's principal value of largest size. A coupling is the size of eQVzz/h, for the isotope's tabulated quadrupole moment Q (Stone, IAEA, INDC(NDS)-0833, 2021). A site's number counts its element's sites in the structure's order.", "Spin–orbit coupling is left out, which can move the gradients at and beside I. In our tests it moved some heavy elements' by next to nothing, and Bi's in Bi₂Se₃ by over half.", "The remaining notes are on the crystal's structure and ground state.", "In a wide-gap oxide of Ti, V, Nb, Ta, Mo or W, the gap in r²SCAN is typically 0 to 15% below the measured edge of absorption, by our tests."], "structure": {"cell": {"a": 12.207, "b": 10.372, "c": 7.897}, "sites": [["Cs", "8b", 0.1873, 0.1515, 0], ["Mo", "4a", 0, 0.19, 0.5008], ["I", "4a", 0, 0.4759, 0.7721], ["O", "4a", 0, 0.3527, 0.9266], ["O", "4a", 0, 0.386, 0.5704], ["O", "8b", 0.1104, 0.1558, 0.6267], ["F", "4a", 0, 0.0367, 0.3685], ["F", "8b", 0.1034, 0.2652, 0.324], ["F", "8b", 0.163, 0.4663, 0.7674]], "relaxed_in": "r²SCAN", "starting_structure": "a calculated one from the Open Quantum Materials Database"}, "values": {"sites": {"Cs": {"Vzz_1e21_V_per_m2": 5.65, "asymmetry": 0.58, "isotope": "133Cs", "quadrupole_coupling_size_MHz": 0.469, "highest_NQR_line_MHz": 0.097}, "Mo": {"Vzz_1e21_V_per_m2": 19.2, "asymmetry": 0.53, "isotope": "95Mo", "quadrupole_coupling_size_MHz": 10.2, "highest_NQR_line_MHz": 2.92}, "I": {"Vzz_1e21_V_per_m2": -72.7, "asymmetry": 0.52, "Vzz_axis": "at 34° to its shortest bond (to O)", "isotope": "127I", "quadrupole_coupling_size_MHz": 1209, "highest_NQR_line_MHz": 346}, "O1": {"Vzz_1e21_V_per_m2": 15.8, "asymmetry": 0.14, "isotope": "17O", "quadrupole_coupling_size_MHz": 9.76, "highest_NQR_line_MHz": 2.92}, "O2": {"Vzz_1e21_V_per_m2": 14.6, "asymmetry": 0.39, "isotope": "17O", "quadrupole_coupling_size_MHz": 9.05, "highest_NQR_line_MHz": 2.64}, "O3": {"Vzz_1e21_V_per_m2": 7.23, "asymmetry": 0.19, "isotope": "17O", "quadrupole_coupling_size_MHz": 4.48, "highest_NQR_line_MHz": 1.33}, "F1": {"Vzz_1e21_V_per_m2": 8.09, "asymmetry": 0.17}, "F2": {"Vzz_1e21_V_per_m2": 5.55, "asymmetry": 0.75}, "F3": {"Vzz_1e21_V_per_m2": 14.1, "asymmetry": 0.1}}}, "ground_state": {"method": "r²SCAN", "program": "dft", "energy_above_hull_meV_per_atom": 6, "magnetic_order": "none"}, "notes_on_the_results": {"notes": ["By Löwdin's projections, I's p orbital along the axis of Vzz holds 1.10 electrons, and the two across it 0.78 each on average. These counts move charge from anions to cations, so they compare only between sites with like neighbours, and to about 0.03 electron. In our tests such counts followed large changes of a gradient, but not always those of about 10%."]}, "run_times": {"this_property": ["r²SCAN single point with electric field gradients (26 atoms, 105 k-points): 26 s on 16 vCPUs (Intel Xeon).", "r²SCAN single point (26 atoms, 105 k-points): 37 s on 16 vCPUs (Intel Xeon).", "Together these used 17 vCPU-minutes."]}}